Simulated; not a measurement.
{"formula": "Sr2Co2CP2", "space_group": "C2/m", "property": "magnetic ground state among collinear orders", "method": {"name": "r²SCAN", "program": "dft", "known_error": "On metals of V to Ni other than oxides and halides in our tests, it told rightly whether a magnet has a net moment or is an antiferromagnet in 82 of 96, made strong magnets' net moments 14% too large on average, and gave moments to 13 of 22 that have no magnetic order. Its competing phases and elements may have used any of our builds. Put on one zero, their energies agreed within 0.13 meV per atom in nine of ten, but about one magnetic run in fifty ended in another state."}, "notes": ["The moments are spins alone, and a site's is that within a sphere whose radius is about 0.4 of its atom's shortest bond.", "r²SCAN puts the magnetic metals Cr, Fe and Co too low in energy beside many of their compounds, so one that has been made can seem unstable, most of all where that element is among its competing phases.", "Plain r²SCAN's moments in the antiferromagnetic metals that we tested were about right where the measured ones are large, but 1 to 2 μB too high where those are about 2 μB or less. Plain r²SCAN also gives moments, small or large, to many metals that have no magnetic order."], "caution": "Some of these results are doubtful; see the notes after them.", "structure": {"cell": {"a": 10.843, "b": 3.873, "c": 7.032, "beta": 124.28}, "sites": [["Sr", "4i", 0.4416, 0, 0.6813], ["Co", "4i", 0.1811, 0, 0.0666], ["C", "2a", 0, 0, 0], ["P", "4i", 0.1988, 0, 0.7627]], "relaxed_in": "r²SCAN", "starting_structure": "a calculated one from the Alexandria database"}, "values": {"magnetic_order": "antiferromagnetic", "kind_of_order_is_decided_in_this_method": true, "net_moment_μB_per_formula_unit": 0.0, "site_moments_μB": {"Co": [0.6, -0.6]}, "list_of_orders": [{"order": "spins opposed in half of the Co–Co pairs at 2.89 Å, all at 3.49 Å, half at 5.75 Å and none at 6.13 Å", "energy_meV_per_magnetic_atom": -5.9}, {"order": "the ground state's order (spins opposed in half of the Co–Co pairs at 2.89 Å, all at 3.49 Å, half at 5.75 Å and all at 6.13 Å)", "energy_meV_per_magnetic_atom": -5.7}, {"order": "spins opposed in none of the Co–Co pairs at 2.89 Å, all at 3.49 Å, all at 5.75 Å and none at 6.13 Å", "energy_meV_per_magnetic_atom": -3.7}, {"order": "spins opposed in none of the Co–Co pairs at 2.89 Å, all at 3.49 Å, 2/3 at 5.75 Å and all at 6.13 Å", "energy_meV_per_magnetic_atom": -1.6}, {"order": "parallel spins (0.4 μB on Co)", "energy_meV_per_magnetic_atom": 0}]}, "ground_state": {"method": "r²SCAN", "program": "dft", "energy_above_hull_meV_per_atom": 136}, "notes_on_the_results": {"notes": ["By their coarse meshes of k-points, the list's energies can be several meV off.", "Spins are opposed in half of the Co–Co pairs at 2.90 Å and in all at 3.49 Å. The spins form (111) layers 1.4 Å apart, two up and two down.", "This is the lowest state found from 14 collinear starts. The list's distances and energies, per Co, are from rougher runs with fewer k-points, on the structure relaxed from parallel spins. With the two compared states relaxed and with the full k-points, this state lies 6.6 meV per Co below parallel spins. The order that is lowest in the list has no final run to set against this one, so the pattern of the opposed spins is in doubt. The list leaves out further states, from −1.1 up.", "In its magnetic order, a distortion strains the crystal by up to 0.3% and shifts atoms by up to 0.01 Å, which is averaged out in the structure that is given."]}}